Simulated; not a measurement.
{"material": "ZrO2 with Ca on 6.25% of the cation sites and compensating vacancies on 3.12% of the O sites, as a (001) film at +2% biaxial strain", "wanted": "its permittivity, stiffness and piezoelectric constants", "series": ["ZrO2 with n Ca on cation sites and n anion vacancies, in a cell of 32 formula units, as a (001) film at +2% strain: the number n changes", "Fluorite oxides with 2 Ca on cation sites and 2 anion vacancies, in a cell of 32 formula units, as a (001) film at +2% strain: the host changes", "ZrO2 with 2 X on cation sites and 2 anion vacancies, in a cell of 32 formula units, as a (001) film at +2% strain: the element X changes", "ZrO2 with 2 Ca on cation sites and 2 anion vacancies, in a cell of 32 formula units, as a (001) film: the strain changes"], "method": "Plane-wave PAW DFT in our DFT code, at 0 K, in a neutral periodic cell of 32 formula units, Zr30Ca2O62, with a smooth cutoff centred at 570 eV (510 in HSE06). Structures were searched with the learned potential PET-MAD, and relaxed on the forces of r²SCAN+rVV10. The cations are in one fixed quasi-random arrangement. Vacancies and guest anions are on the lowest sites that a search of each stress-free phase found. The search for the tetragonal phase leans against forms in which Hf and Zr lose their eighth bond, so such a form can lie lower. The film is a bulk cell with no surfaces, whose plane is held at this strain from the same composition's stress-free polar phase (positive is tensile). It can stretch and shear out of that plane. The other phases are clamped to that plane, each in the lowest of the orientations that fit it best. One that wasn't found may last in an orientation that fits less well. Values in r²SCAN, PBEsol and LDA are each relaxed again in that functional, on its own lattice. Gaps are between the last filled and the first empty level on four k-points that include Γ, after a search for lower electronic states, and HSE06's are on the r²SCAN+rVV10 structures. Optical permittivities and Born charges are by perturbation theory, on k-points that our DFT code refines. The ions' harmonic response, the stiffness and the Berry phases are by finite differences on the k-point (¼, ¼, ¼).", "definitions": "Permittivities are relative and at fixed strain, stiffnesses are at fixed field, and piezoelectric constants are the proper ones. All are those of one domain, with no part from moving walls, hopping defects or a change of phase. Axes 1, 2 and 3 are x, y and z, which lie along or near each cell's a, b and c. In the polar phase a is the long axis, and c points along the polarisation as counted from the fluorite structure. The tetragonal phase has a cell like the fluorite's, and its fourfold axis is that of its largest shift, which is usually a. d33f is along the normal of the film, with the plane across it clamped. A mean is a third of the trace. Stiffnesses are the slopes of the stress in the strained state, and C13 is that of σ3. The effective polar frequency is that at which one vibration with all the Born charges' strength would give the ions' part of the permittivity. The shifts are means along axis 3, for a field or a strain along it, and linearity is tested only there. Coordinations are Hoppe's effective ones.", "known_errors": ["Mean errors of r²SCAN+rVV10 against measurements at room temperature, with marks that were set beforehand: monoclinic and polar fluorites' static permittivity, 17% on 4 values (mark 25%); bulk yttria-stabilised zirconia's static permittivity, 21% on 4 values (mark 20%) and 44% on 1 change with doping, which misses; doped tetragonal and cubic films' static permittivity, 41% on 6 values (mark 25%), which misses; yttria-stabilised zirconia's optical permittivity, 9% on 1 value (mark 10%).", "For HfO2 and its alloys alone, the sizes were off by these amounts: static permittivity −31 to +145% (8 values).", "For ZrO2 and its alloys alone, the sizes were off by these amounts: static permittivity −11 to +27% (6 values); optical permittivity +9% (1 value).", "Laboratories differ by up to about half on these permittivities. Stiffnesses, piezoelectric constants, strained films and uncompensated vacancies weren't checked against measurements.", "Against denser k-meshes, in one or two doped cells, the semilocal permittivities, stiffnesses and e33 moved by 0.2% at most, and the shears' e by under 2%, but the one k-point splits tetragonal HfO2's two equal principal values by up to 6%.", "In 16 polar cells VASP, along our DFT code's patterns of shifts, differed on average by 2.9% in the ions' part of ε33, 3.7% in e33 and 0.6% in C33.", "In 3 doped hafnias, the standard deviation between two or three quasi-random arrangements was 0 to 2% in the monoclinic phase's mean static permittivity, 1 to 5% in the polar one's, 18 to 39% in the tetragonal one's and 7 to 43% in e33.", "In 5 doped zirconias, the standard deviation between two or three quasi-random arrangements was 0 to 1% in the monoclinic phase's mean static permittivity, 1 to 10% in the polar one's, 2 to 7% in the tetragonal one's and 3 to 32% in e33."], "doubts": ["Some of these results are doubtful; see the notes after them."], "phases": {"polar orthorhombic (Pca2₁)": {"mean_static_permittivity": {"r²SCAN+rVV10": 51.2, "r²SCAN": 52.7, "PBEsol": 41.1}, "static_permittivity_normal_to_the_film": {"r²SCAN+rVV10": 84.0, "r²SCAN": 89.1, "PBEsol": 56.8}, "static_permittivity_11_22_33": {"r²SCAN+rVV10": [24.3, 45.3, 84.0], "r²SCAN": [24.7, 44.2, 89.1], "PBEsol": [26.1, 40.4, 56.8]}, "mean_optical_permittivity": {"r²SCAN+rVV10": 4.92, "r²SCAN": 4.89, "PBEsol": 5.36}, "e33_C_per_m2": {"r²SCAN+rVV10": -1.85, "r²SCAN": -2.5, "PBEsol": -1.38}, "e31_C_per_m2": {"r²SCAN+rVV10": 1.94, "r²SCAN": -1.08, "PBEsol": -0.45}, "e32_C_per_m2": {"r²SCAN+rVV10": -3.92, "r²SCAN": -5.93, "PBEsol": -2.84}, "e15_C_per_m2": {"r²SCAN+rVV10": -0.07, "r²SCAN": -0.16, "PBEsol": -0.1}, "e24_C_per_m2": {"r²SCAN+rVV10": 1.95, "r²SCAN": 1.38, "PBEsol": 1.07}, "d33f_pm_per_V": {"r²SCAN+rVV10": -7.37, "r²SCAN": -8.52, "PBEsol": -4.37}, "C11_C22_C33_GPa": {"r²SCAN+rVV10": [244, 348, 367], "r²SCAN": [234, 309, 355], "PBEsol": [251, 335, 352]}, "C23_C13_C12_GPa": {"r²SCAN+rVV10": [111, 99, 95], "r²SCAN": [94, 79, 65], "PBEsol": [107, 89, 79]}, "C44_C55_C66_GPa": {"r²SCAN+rVV10": [52, 49, 68], "r²SCAN": [57, 42, 62], "PBEsol": [60, 48, 64]}, "gap_eV": {"r²SCAN+rVV10": 4.15, "r²SCAN": 4.17, "PBEsol": 3.68, "HSE06": 5.27}, "lattice_constants_A": {"r²SCAN+rVV10": [5.325, 5.193, 5.075], "r²SCAN": [5.344, 5.203, 5.089], "PBEsol": [5.31, 5.18, 5.063]}, "no_value": {"LDA": "Its stress-free polar phase wasn't found, so the film has no plane."}, "what_explains_them_in_r²SCAN+rVV10": {"angles_deg": [89.3, 89.6, 90.0], "volume_per_cation_site_A3": 35.08, "density_g_per_cm3": 5.634, "by_element": {"Ca": {"coordination": 6.7, "bond_A": 2.386, "bader_charge_e": 1.6, "mean_born_charge_e": 2.51, "shift_against_O_pm_per_MV_per_cm": 2.05, "shift_against_O_pm_per_percent_of_strain": -1.53}, "Zr": {"coordination": 6.4, "bond_A": 2.153, "bader_charge_e": 2.69, "mean_born_charge_e": 5.34, "shift_against_O_pm_per_MV_per_cm": 2.73, "shift_against_O_pm_per_percent_of_strain": -1.46}, "O": {"coordination": 3.3, "bond_A": 2.16, "bader_charge_e": -1.35, "mean_born_charge_e": -2.67}}, "mean_stress_in_the_plane_GPa": 7.7, "anions'_mean_polar_shift_A": 0.178, "vacancies'_and_guest_anions'_sites": [{"what": "anion vacancy", "bonded_sites": ["Zr", "Zr", "Zr"], "nearest_dopant_A": 4.5, "nearest_vacancy_A": 5.9}, {"what": "anion vacancy", "bonded_sites": ["Ca", "Zr", "Zr"], "nearest_dopant_A": 2.1, "nearest_vacancy_A": 5.9}], "effective_polar_frequency_per_cm": 194, "ions'_part_of_the_permittivity_33": {"linear": 79.1, "between fields of ±1 MV/cm": 57.8}, "with_the_ions_clamped": {"e33_C_per_m2": 0.42, "C33_GPa": 411}, "ions'_part_of_e33_C_per_m2": {"linear": -2.27, "between strains of ±0.5%": -2.67}}}, "tetragonal (P4₂/nmc)": {"orientation": "It has its fourfold axis in the film's plane.", "static_permittivity_normal_to_the_film": {"r²SCAN+rVV10": 34.4, "r²SCAN": 35.5, "PBEsol": 34.8}, "static_permittivity's_principal_values": {"r²SCAN+rVV10": [29.0, 31.9, 41.4], "r²SCAN": [29.5, 33.2, 41.1], "PBEsol": [30.7, 32.4, 39.7]}, "mean_optical_permittivity": {"r²SCAN+rVV10": 4.93, "r²SCAN": 4.9, "PBEsol": 5.37}, "gap_eV": {"r²SCAN+rVV10": 4.23, "r²SCAN": 4.25, "PBEsol": 3.72, "HSE06": 5.36}, "lattice_constants_A": {"r²SCAN+rVV10": [5.325, 5.193, 5.075], "r²SCAN": [5.344, 5.203, 5.088], "PBEsol": [5.31, 5.18, 5.064]}, "share_of_Hf_and_Zr_with_eight_bonds_of_those_that_vacancies_allow": {"r²SCAN+rVV10": 0.36, "r²SCAN": 0.31, "PBEsol": 0.31}, "no_value": {"LDA": "Its stress-free polar phase wasn't found, so the film has no plane."}, "what_explains_them_in_r²SCAN+rVV10": {"angles_deg": [88.7, 90.4, 90.0], "volume_per_cation_site_A3": 35.07, "density_g_per_cm3": 5.635, "by_element": {"Ca": {"coordination": 6.8, "bond_A": 2.393, "bader_charge_e": 1.6, "mean_born_charge_e": 2.49, "shift_against_O_pm_per_MV_per_cm": 1.38}, "Zr": {"coordination": 6.5, "bond_A": 2.162, "bader_charge_e": 2.69, "mean_born_charge_e": 5.33, "shift_against_O_pm_per_MV_per_cm": 1.25}, "O": {"coordination": 3.4, "bond_A": 2.171, "bader_charge_e": -1.35, "mean_born_charge_e": -2.66}}, "mean_stress_in_the_plane_GPa": 9.3, "anions'_mean_tetragonal_shift_along_a_b_c_A": [0.19, 0.04, 0.12], "vacancies'_and_guest_anions'_sites": [{"what": "anion vacancy", "bonded_sites": ["Ca", "Zr", "Zr", "Zr"], "nearest_dopant_A": 2.4, "nearest_vacancy_A": 5.8}, {"what": "anion vacancy", "bonded_sites": ["Zr", "Zr", "Zr", "Zr"], "nearest_dopant_A": 4.3, "nearest_vacancy_A": 5.8}], "effective_polar_frequency_per_cm": 243, "ions'_part_of_the_permittivity_33": {"linear": 29.5, "between fields of ±1 MV/cm": 29.6}}}, "monoclinic (P2₁/c)": {"orientation": "It has its long axis (when stress-free) in the film's plane and its twofold axis in the film's plane.", "mean_static_permittivity": {"r²SCAN+rVV10": 19.2, "r²SCAN": 19.7, "PBEsol": 20.0}, "static_permittivity_normal_to_the_film": {"r²SCAN+rVV10": 21.2, "r²SCAN": 21.7, "PBEsol": 22.2}, "static_permittivity's_principal_values": {"r²SCAN+rVV10": [16.4, 20.0, 21.2], "r²SCAN": [16.8, 20.5, 21.7], "PBEsol": [17.1, 20.7, 22.2]}, "mean_optical_permittivity": {"r²SCAN+rVV10": 4.74, "r²SCAN": 4.71, "PBEsol": 5.14}, "gap_eV": {"r²SCAN+rVV10": 3.82, "r²SCAN": 3.89, "PBEsol": 3.43, "HSE06": 4.95}, "lattice_constants_A": {"r²SCAN+rVV10": [5.325, 5.193, 5.172], "r²SCAN": [5.344, 5.203, 5.185], "PBEsol": [5.31, 5.18, 5.166]}, "no_value": {"LDA": "Its stress-free polar phase wasn't found, so the film has no plane."}, "what_explains_them_in_r²SCAN+rVV10": {"angles_deg": [90.0, 98.7, 90.0], "volume_per_cation_site_A3": 35.35, "density_g_per_cm3": 5.591, "by_element": {"Ca": {"coordination": 5.9, "bond_A": 2.264, "bader_charge_e": 1.57, "mean_born_charge_e": 2.48, "shift_against_O_pm_per_MV_per_cm": 0.41}, "Zr": {"coordination": 6.5, "bond_A": 2.135, "bader_charge_e": 2.68, "mean_born_charge_e": 5.24, "shift_against_O_pm_per_MV_per_cm": 0.65}, "O": {"coordination": 3.4, "bond_A": 2.141, "bader_charge_e": -1.35, "mean_born_charge_e": -2.62}}, "mean_stress_in_the_plane_GPa": -0.6, "vacancies'_and_guest_anions'_sites": [{"what": "anion vacancy", "bonded_sites": ["Ca", "Zr", "Zr"], "nearest_dopant_A": 2.0, "nearest_vacancy_A": 6.2}, {"what": "anion vacancy", "bonded_sites": ["Ca", "Zr", "Zr"], "nearest_dopant_A": 2.0, "nearest_vacancy_A": 6.2}], "effective_polar_frequency_per_cm": 344, "ions'_part_of_the_permittivity_33": {"linear": 16.4, "between fields of ±1 MV/cm": 16.4}}}}, "changes": {"from": "ZrO2 with Ca on 6.25% of the cation sites and compensating vacancies on 3.12% of the O sites, as a (001) film at 0% biaxial strain", "the polar phase's static permittivity normal to the film": {"r²SCAN+rVV10": 45.2, "r²SCAN": 50.0, "PBEsol": 18.1, "methods_agree_on_the_sign": "yes", "note": "In at least one method the other case's polar cell is far from its pure phase."}, "the polar phase's e33, in C/m²": {"r²SCAN+rVV10": -2.04, "r²SCAN": -2.66, "PBEsol": -1.55, "methods_agree_on_the_sign": "yes", "note": "In at least one method the other case's polar cell is far from its pure phase."}, "the polar phase's d33 with its plane clamped, in pm/V": {"r²SCAN+rVV10": -7.91, "r²SCAN": -8.97, "PBEsol": -4.85, "methods_agree_on_the_sign": "yes", "note": "In at least one method the other case's polar cell is far from its pure phase."}}, "r²SCAN+rVV10_structure_of_the_polar_phase": {"cell_A": [[10.65, 0.0, 0.0], [0.0, 10.386, 0.0], [0.078, 0.117, 10.15]], "fractional_positions": {"Ca": "0.9901 0.9749 0.9827; 0.7597 0.4989 0.7568", "Zr": "0.9807 0.9964 0.4965; 0.9897 0.7489 0.7361; 0.0156 0.7519 0.2429; 0.9934 0.4802 0.0008; 0.9839 0.4938 0.5079; 0.0111 0.2546 0.7506; 0.0074 0.2691 0.2656; 0.7591 0.9961 0.7492; 0.7661 0.9950 0.2464; 0.7315 0.7562 0.0107; 0.7337 0.7632 0.5094; 0.7591 0.5027 0.2473; 0.7415 0.2517 0.0016; 0.7309 0.2575 0.4995; 0.4817 0.0017 0.0029; 0.4819 0.9922 0.5073; 0.5006 0.7614 0.7608; 0.5126 0.7574 0.2607; 0.5131 0.4956 0.0095; 0.5007 0.5013 0.4980; 0.5185 0.2660 0.7512; 0.5114 0.2520 0.2531; 0.2437 0.9882 0.7481; 0.2593 0.9883 0.2540; 0.2521 0.7537 0.0021; 0.2328 0.7547 0.5020; 0.2659 0.4911 0.7252; 0.2665 0.4934 0.2452; 0.2690 0.2627 0.9776; 0.2368 0.2512 0.4937", "O": "0.8409 0.8406 0.8623; 0.8801 0.8693 0.6203; 0.8544 0.8632 0.3746; 0.8816 0.8389 0.1263; 0.9497 0.5923 0.8429; 0.8532 0.6250 0.5908; 0.9270 0.5966 0.3297; 0.8287 0.5890 0.0742; 0.8824 0.3389 0.8857; 0.8919 0.3588 0.6224; 0.8584 0.3654 0.3786; 0.8912 0.3590 0.1333; 0.9226 0.0866 0.8007; 0.8113 0.0935 0.5670; 0.9295 0.0977 0.3232; 0.8294 0.0967 0.0814; 0.5993 0.8920 0.8810; 0.6270 0.8878 0.6326; 0.6052 0.8839 0.3834; 0.6371 0.8858 0.1315; 0.6117 0.6381 0.8795; 0.5789 0.6477 0.6113; 0.6697 0.6358 0.3696; 0.5988 0.6341 0.1285; 0.6157 0.3777 0.8840; 0.6339 0.3854 0.6187; 0.6066 0.3829 0.3707; 0.6452 0.3843 0.1260; 0.6725 0.1495 0.8342; 0.5652 0.1488 0.5866; 0.6757 0.1497 0.3308; 0.5734 0.1488 0.0881; 0.3534 0.8922 0.8821; 0.3760 0.8608 0.6297; 0.3579 0.8565 0.3781; 0.3937 0.8565 0.1254; 0.3375 0.6514 0.8287; 0.3373 0.5981 0.5680; 0.4267 0.5920 0.3284; 0.3439 0.5960 0.0838; 0.3786 0.3926 0.8649; 0.3869 0.3635 0.6189; 0.3556 0.3559 0.3650; 0.3994 0.3571 0.1157; 0.4096 0.1364 0.8577; 0.3158 0.0962 0.5912; 0.4222 0.0943 0.3392; 0.3105 0.0993 0.0913; 0.1178 0.8306 0.8630; 0.1257 0.8885 0.6191; 0.1054 0.8819 0.3730; 0.1471 0.8797 0.1251; 0.1028 0.6298 0.6163; 0.1786 0.6462 0.3401; 0.0973 0.6291 0.0871; 0.1321 0.3939 0.8680; 0.1395 0.3776 0.6181; 0.1091 0.3939 0.3738; 0.1415 0.3470 0.1199; 0.1586 0.1361 0.8567; 0.0701 0.1501 0.5776; 0.1702 0.1477 0.3282"}}, "notes_on_the_results": {"doubts": ["In every method the polar cell lies 41 to 44% of the way from the pure phase to the tetragonal phase, so its piezoelectric constants can be far from an undistorted one's.", "The polar phase's ions don't respond linearly to fields of ±1 MV/cm in r²SCAN+rVV10, so its linear values may hold only for much smaller ones.", "The methods disagree widely on the polar phase's e33, in C/m²: from -2.5 to -1.38.", "In every method the tetragonal cell has distorted with the cell's own period, and only 31 to 36% of the Hf and Zr that could have eight bonds keep them. That can halve its permittivity."]}, "run_times": ["one phase's search with PET-MAD, and its r²SCAN+rVV10 relaxations in our DFT code, 3 runs (94 atoms): 1,178 to 1,418 s each on 4 vCPUs (AMD EPYC).", "one phase's search with PET-MAD, and its r²SCAN+rVV10 relaxations in our DFT code, 3 runs (94 atoms): 2,084 to 2,587 s each on 8 vCPUs (AMD EPYC).", "one phase's r²SCAN+rVV10 relaxations in our DFT code as a clamped film, with starts and steps from PET-MAD, 3 runs (94 atoms): 223 to 391 s each on 8 vCPUs (AMD EPYC).", "r²SCAN+rVV10 relaxations and responses to fields and strains, for 3 phases, in our DFT code (94 atoms): 3,668 s on 16 vCPUs (AMD EPYC 9755).", "the phases relaxed again in r²SCAN, in our DFT code, with steps from PET-MAD (94 atoms): 284 s on 8 vCPUs (Intel Xeon).", "r²SCAN relaxations and responses to fields and strains, for 3 phases, in our DFT code (94 atoms): 5,403 s on 16 vCPUs (Intel Xeon).", "the phases relaxed again in PBEsol, in our DFT code, with steps from PET-MAD (94 atoms): 327 s on 8 vCPUs (Intel Xeon).", "PBEsol relaxations and responses to fields and strains, for 3 phases, in our DFT code (94 atoms): 1,398 s on 16 vCPUs (Intel Xeon).", "the phases relaxed again in LDA, in our DFT code, with steps from PET-MAD (94 atoms): 263 s on 8 vCPUs (Intel Xeon).", "HSE06 single points in our DFT code, with a search for lower electronic states (94 atoms): 24 s on one H100."]}